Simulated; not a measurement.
{"step": "Ti(N(CH3)2)3(Cp)* → Ti(CH3NCH2)(N(CH3)2)2(Cp)* + H*", "abbreviations": {"Cp": "cyclopentadienyl, C5H5"}, "face": "γ-TiAl(110)", "about": "Part of a network of reactions for the thermal atomic layer deposition of TiAl on itself. The slab was cut from the crystal at rev-vdW-DF2's lattice (a = 2.808, c = 4.064 Å), and is 8.4 Å thick, with its lowest 57% of atoms held and Al outermost. Its indices are those of the usual four-atom cell, whose a is √2 times that one. In rev-vdW-DF2 it had the lowest surface energy, by only 1 to 3%, of 8 endings of 5 low-index faces that aren't polar, each in its smallest cell, at chemical potentials midway between those of the film's equilibria with its two neighbouring solids. In rev-vdW-DF2's tests of this slab with Cl, CO and an adatom, a finer k-mesh than the energies' moved an energy of adsorption by up to 0.02 eV (1.3%), a wider cell (where the site was the same) by 0.02 eV (1.4%), and more held layers by 0.09 eV (6.0%), where the percentages are of those energies' mean size. The film is taken to be this form of the crystal, though it may grow in another, or be amorphous. The clean slab has no moment in rev-vdW-DF2, but r²SCAN+rVV10 has a magnetic state that is 5 meV an atom lower, which isn't used.", "method": "Plane-wave PAW DFT in our DFT code. rev-vdW-DF2 made the structures and vibrations, from starts that learned potentials proposed, and r²SCAN+rVV10, optB88-vdW and RPBE are single points on those structures. optB88-vdW is close kin to rev-vdW-DF2, so their agreement shows little, and RPBE has no dispersion, so it binds large fragments too weakly. A star marks what is adsorbed. Each fragment is alone in its cell on a clean face, where a film that grows is crowded and rough. Energies are electronic, with no zero-point energy unless they say so. The slab is Al64Ti48, with its lowest 64 atoms held, in a cell of 1.83 nm² by 27.5 Å, with a dipole correction. Its k-mesh is 2×2 shifted for structures and 2×2 shifted for energies, which are extrapolated from a Gaussian smearing of 0.2 eV. Each energy had a search for lower electronic states. rev-vdW-DF2's also tested for a magnet, and the other methods have spin only where it found one. Wavenumbers are with the slab held still, so by the reduced mass the stretch of a bond to one of its atoms is too low, by up to about half where that atom is much the lighter. Reactants and products are each at their lowest found, and apart, from runs that aren't among those timed here. For a metal complex that any cycle doses, a whole silane, H2, O2, O3 and N2O, that is only among the forms in which it lands from the gas. Free molecules and solids were relaxed in rev-vdW-DF2 too, in cells and meshes of their own, and each method has one cutoff for them and the slab. Atoms count as bonded within 1.22 times the sum of their covalent radii plus 0.1 Å, and hollows of different stacking aren't told apart.", "search": "The learned potential PET-MAD began 18 scans and 40 guesses with the bonds half made, and refined the lowest, which it also tried at 24 other places. Another learned potential climbed from 32 copies of the lowest tops. DFT tried 3 of the lowest paths, and a lower one may exist. Moves between sites and conformers are taken to be faster than the step. One calculator jumped between all these structures, which is the likely cause of any warning on its trajectory's energy.", "known_errors": ["Against 15 barriers of small molecules on Ru, Rh, Ir and NiAl, derived from measurements (three are those of functionals that match molecular beams, one of them RPBE), the mean absolute error was 0.41 eV (46% of the mean size) in rev-vdW-DF2, 0.50 (55%) in r²SCAN+rVV10, 0.35 (39%) in optB88-vdW and 0.16 (18%) in RPBE. On average rev-vdW-DF2 put the 7 from the gas 0.56 eV (77%) too low, the 5 splittings on the surface 0.29 eV (31%) too low and the 3 recombinations 0.28 eV (22%) too high. In rev-vdW-DF2, 29 differences between them of over 0.2 eV (0.87 on average) were 58% off, and 86% had the right sign. So rev-vdW-DF2 missed our pass mark (0.2 eV and 25%, with differences under 50% off and 85% right in sign). RPBE met it. Trends between faces are barely tested. No measured case had a halogen, a precursor or a large ligand, or was on Mo or a silicide.", "In all 26 whole reactions that were checked against tabulated enthalpies (of metal halides, carbonyls and RuO₄), all four methods put the way from the gaseous precursor to the film too far uphill, by a mean 1.6 to 1.9 eV a molecule (47% to 57% of the mean size). Their spread doesn't show this error, and how it's shared among the steps is unknown.", "A random 162 steps were searched again on PET-MAD alone, about three times as hard and from another seed. In rev-vdW-DF2 its top was over 0.1 eV lower (about 14% of a typical barrier) in 24, and that much higher in 11. Only 10 of the lower ones were converged saddles that lead to the products, and those were at most 0.5 eV lower.", "As a test of the program alone, VASP made r²SCAN+rVV10 single points on the same structures for 1099 steps of smaller fragments without spin. Its barriers differed from our DFT code's by a mean 0.004 eV (0.6% of their mean size), and by at most 0.03."], "outcome": "The top is a saddle that was converged on DFT's forces, with a negative curvature along its mode. DFT relaxations from its two sides gave the structures before and after it. Those could stop at 0.05 eV/Å, so either may be a shelf and no true minimum.", "top_above_the_reactants_eV": {"rev-vdW-DF2": 1.04, "r²SCAN+rVV10": 1.09, "optB88-vdW": 1.11, "RPBE": 1.47, "range": "0.43 eV, 37% of their mean size (0.07 eV without RPBE)"}, "top_above_the_free_molecule_eV": {"rev-vdW-DF2": -0.01, "r²SCAN+rVV10": -0.06, "optB88-vdW": -0.08, "RPBE": 2.01, "range": "2.09 eV, 387% of their mean size (0.07 eV without RPBE)", "signs": "differ, but only by RPBE's"}, "reaction_energy_eV": {"rev-vdW-DF2": -0.2, "r²SCAN+rVV10": -0.21, "optB88-vdW": -0.19, "RPBE": 0.33, "range": "0.54 eV, 232% of their mean size (0.02 eV without RPBE)", "signs": "differ, but only by RPBE's"}, "rates": {"about": "By transition-state theory, at kT/h over the highest in free energy of the top and the two sides, with no tunnelling, diffusion or count of equivalent paths. Where two fragments meet, a constant is per site, and is to be multiplied by both coverages. The adsorbate's atoms vibrate harmonically on a rigid slab, with imaginary modes and those under 50 cm⁻¹ raised to that, which understates the entropy of what is loosely bound.", "°C": [200, 300, 400], "forward": {"rev-vdW-DF2_zero_point_change_to_the_top_eV": -0.2, "rev-vdW-DF2_prefactor_over_the_top_at_300_°C_per_s": "9.7e+11", "log10_rate_constant_per_s": {"rev-vdW-DF2": [2.9, 4.6, 5.7], "r²SCAN+rVV10": [2.5, 4.2, 5.4], "optB88-vdW": [2.2, 4.0, 5.2], "RPBE": [-1.7, 0.8, 2.5], "range": [4.6, 3.8, 3.2], "range_without_RPBE": [0.7, 0.6, 0.5]}}, "backward": {"rev-vdW-DF2_zero_point_change_to_the_top_eV": -0.07, "rev-vdW-DF2_prefactor_over_the_top_at_300_°C_per_s": "3.4e+13", "log10_rate_constant_per_s": {"rev-vdW-DF2": [1.0, 3.2, 4.8], "r²SCAN+rVV10": [0.3, 2.7, 4.4], "optB88-vdW": [0.3, 2.7, 4.4], "RPBE": [2.0, 4.1, 5.6], "range": [1.7, 1.4, 1.2], "range_without_RPBE": [0.7, 0.5, 0.4]}}, "from_the_gas": {"about": "Of an ideal gas that is trapped at every collision, and then either leaves or takes this step, on 15 sites a nm².", "collisions_per_site_and_s_at_10_Pa": [5200.0, 4700.0, 4300.0], "log10_chance_per_collision": {"rev-vdW-DF2": [-7.1, -7.2, -7.3], "r²SCAN+rVV10": [-6.6, -6.8, -6.9], "optB88-vdW": [-6.4, -6.7, -6.8], "RPBE": [-28.7, -25.0, -22.4], "range": [22.3, 18.3, 15.6], "range_without_RPBE": [0.7, 0.5, 0.5]}}}, "in_rev-vdW-DF2": {"apart": {"Ti(N(CH3)2)3(Cp)*": "N to 1 Al", "Ti(CH3NCH2)(N(CH3)2)2(Cp)*": "C to 1 Al; N to 1 Al (×2)", "H*": "H to 1 Al and 2 Ti"}, "along_the_path": {"before": {"eV_against_the_top_on_the_structures_mesh": -0.85, "parting_C16–H18_Å": 1.11, "bonded": "N to 1 Al (×2)"}, "top": {"eV_against_the_top_on_the_structures_mesh": 0.0, "parting_C16–H18_Å": 1.51, "bonded": "N to 1 Al (×2); H to 1 Ti"}, "after": {"eV_against_the_top_on_the_structures_mesh": -1.15, "parting_C16–H18_Å": 2.71, "bonded": "N to 1 Al (×2); H to 1 Al and 2 Ti"}}, "at_the_top": {"bonds_to_the_slab_Å": {"N15–Al(s)": [2.09], "H18–Ti(s)": [2.02], "N24–Al(s)": [2.13]}, "own_bonds_Å": {"Ti1–N6": 1.94, "C2–N6": 1.45, "N6–C7": 1.45, "Ti1–N15": 2.04, "C11–N15": 1.48, "Ti1–C16": 2.56, "N15–C16": 1.43, "Ti1–N24": 2.17, "C20–N24": 1.48, "N24–C25": 1.49, "Ti1–C29": 2.4, "Ti1–C31": 2.42, "C29–C31": 1.41, "Ti1–C33": 2.42, "C31–C33": 1.42, "Ti1–C35": 2.44, "C33–C35": 1.42, "Ti1–C37": 2.4, "C29–C37": 1.43, "C35–C37": 1.41}, "bader_charge_e": -1.1, "bader_charges_e": {"Ti1": 1.81, "C2": 0.34, "N6": -1.09, "C7": 0.34, "C11": 0.28, "N15": -1.32, "C16": 0.12, "C20": 0.29, "N24": -1.29, "C25": 0.28, "C29": -0.15, "C31": -0.12, "C33": -0.14, "C35": -0.13, "C37": -0.16}, "work_function_eV": {"clean": 4.27, "with_it": 3.24}, "d_band_centre_of_the_bonded_atoms_when_clean_eV": 1.13, "largest_move_of_a_slab_atom_Å": 0.38, "wavenumbers_cm-1": "1091i 50 53 59 74 80 95 95 108 149 159 179 180 196 203 210 219 224 242 252 256 266 268 290 301 303 317 329 339 356 376 410 423 479 498 548 569 592 600 729 782 801 804 832 835 870 876 887 905 907 942 990 1010 1020 1034 1042 1052 1056 1059 1060 1077 1090 1103 1109 1126 1134 1140 1180 1181 1224 1251 1259 1363 1368 1370 1383 1384 1394 1406 1408 1412 1422 1424 1426 1428 1432 1434 1435 1437 1441 1442 1455 2853 2858 2859 2865 2882 2891 2900 2920 2936 2955 2962 3006 3009 3024 3030 3032 3054 3093 3111 3131 3143 3155", "structure_Å": "Ti1 0.00 0.00 3.48; C2 1.67 0.06 5.93; H3 2.75 0.30 6.02; H4 1.59 -1.02 5.74; H5 1.21 0.27 6.92; N6 1.06 0.84 4.87; C7 1.20 2.25 5.16; H8 0.67 2.88 4.43; H9 2.26 2.56 5.14; H10 0.80 2.50 6.16; C11 -1.63 2.39 2.68; H12 -1.62 3.28 2.03; H13 -2.66 1.99 2.73; H14 -1.33 2.70 3.70; N15 -0.72 1.36 2.14; C16 0.57 1.89 1.85; H17 1.37 1.17 1.65; H18 0.38 2.52 0.49; H19 0.90 2.78 2.40; C20 1.67 -2.55 2.77; H21 0.78 -3.11 2.46; H22 2.53 -3.00 2.25; H23 1.84 -2.68 3.85; N24 1.54 -1.11 2.43; C25 2.87 -0.53 2.78; H26 2.91 0.55 2.60; H27 3.10 -0.71 3.85; H28 3.67 -0.99 2.17; C29 -0.81 -1.97 4.59; H30 -0.12 -2.74 4.92; C31 -1.27 -0.87 5.35; H32 -0.97 -0.62 6.36; C33 -2.17 -0.13 4.54; H34 -2.68 0.78 4.84; C35 -2.30 -0.79 3.29; H36 -2.91 -0.47 2.45; C37 -1.44 -1.91 3.31; H38 -1.31 -2.60 2.48; Al(s) -1.18 0.68 0.22; Ti(s) 1.28 1.57 -1.05; Al(s) 1.27 -1.01 0.32"}}, "notes": ["Ti(N(CH3)2)3(Cp)* is taken as it lands from the gas, with no full bond from its Ti to the slab. A form with one may be much lower, and may be the one in which it lands on another face.", "Whatever has over nine atoms other than H is in a wider cell than the rest. Each energy is taken against its own cell's clean slab.", "In RPBE the reactant lies above the free molecule at this structure, so that method's rates here mean little."], "run_times": ["a search for a fragment's poses with the learned potential PET-MAD (150 atoms): 1,693 s on 16 vCPUs (AMD EPYC).", "a search for a step's saddles with the learned potential PET-MAD (150 atoms): 2,287 s on 16 vCPUs (AMD EPYC).", "rev-vdW-DF2 search for a saddle and its ends in our DFT code, with the learned potential PET-MAD choosing the steps, 2 runs (150 atoms): 3,839 to 8,647 s each on 16 vCPUs (AMD EPYC, Intel Xeon).", "rev-vdW-DF2 relaxation of a slab in our DFT code (112 atoms): 58 s on 16 vCPUs (AMD EPYC).", "rev-vdW-DF2 single point on a slab in our DFT code, with a search for lower electronic states, 3 runs (112 to 150 atoms): 32 to 783 s each on 16 vCPUs (AMD EPYC).", "r²SCAN+rVV10 single point on a slab in our DFT code, with a search for lower electronic states, 2 runs (112 to 150 atoms): 96 to 308 s each on 16 vCPUs (AMD EPYC).", "optB88-vdW single point on a slab in our DFT code, with a search for lower electronic states, 2 runs (112 to 150 atoms): 53 to 56 s each on 16 vCPUs (AMD EPYC).", "RPBE single point on a slab in our DFT code, with a search for lower electronic states, 2 runs (112 to 150 atoms): 35 to 47 s each on 16 vCPUs (AMD EPYC).", "searches for saddles and their ends with a learned potential, and not DFT (150 atoms): 20 s on one shared H100.", "rev-vdW-DF2 force constants of an adsorbate by finite differences in our DFT code, 6 runs (150 atoms): 1,479 to 4,630 s each on 16 vCPUs (AMD EPYC, Intel Xeon).", "a run of our DFT code that needed more memory (150 atoms): 1,525 s on 16 vCPUs (Intel Xeon).", "rev-vdW-DF2 force constants of an adsorbate by finite differences in our DFT code (150 atoms): 2,088 s on 32 vCPUs (Intel Xeon)."]}